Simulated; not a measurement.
{"formula": "Ba3AsS", "space_group": "P2_1/m", "property": "plasma frequency and Fermi velocity", "method": {"name": "r²SCAN+rVV10", "program": "The DFT code and BoltzTraP2 26.3.1", "known_error": "In our tests on 28 metals, its plasma frequencies missed the measured ones by 13% in the median and were mostly too high, most of all in the magnets Fe and FeSn, at 1.7 and 2.6 times the measured."}, "notes": ["BoltzTraP2 interpolated the bands from 1098 irreducible k-points. The sums over the Fermi surface are at 300 K, without spin–orbit coupling. The plasma frequency is Drude's, unscreened. All electrons are taken to have one mean free path λ, which isn't calculated. Correlations that make electrons heavier are left out.", "These are the figures of the magnetic order that is given, and can change much with that order."], "caution": "Some of these results are doubtful; see the notes after them.", "values": {"plasma_frequency_eV": 0.96, "rms_fermi_velocity_1e5_m_per_s": 2.78, "resistivity_times_mean_free_path_1e-16_ohm_m2": 157, "lowest_plasma_frequency_eV": 0.25, "highest_plasma_frequency_eV": 1.54, "resistivity_times_mean_free_path_along_best_axis_1e-16_ohm_m2": 62.9, "resistivity_times_mean_free_path_along_worst_axis_1e-16_ohm_m2": null, "spin_polarisation_of_current_percent": 5}, "structure": {"cell": {"a": 9.475, "b": 4.456, "c": 9.526, "beta": 104.14}, "sites": [["Ba", "2e", 0.0774, 0.25, 0.3322], ["Ba", "2e", 0.2652, 0.25, 0.0146], ["Ba", "2e", 0.5949, 0.25, 0.3557], ["As", "2e", 0.6774, 0.25, 0.7194], ["S", "2e", 0.1676, 0.25, 0.672]], "relaxed_in": "r²SCAN+rVV10", "starting_structure": "a calculated one from the Alexandria database"}, "ground_state": {"method": "r²SCAN+rVV10", "program": "dft", "energy_above_hull_meV_per_atom": 70, "magnetic_order": "ferrimagnetic"}, "notes_on_the_results": {"notes": ["The plasma frequency is 1.54 eV along b, 0.58 at 2° from c and 0.25 at 2° from the normal to the bc plane, with a root mean square of 0.96.", "The resistivity times λ is 62.9 × 10⁻¹⁶ Ω m² along b, 370 along c and 1800 normal to the bc plane, with a harmonic mean of 157. A product of over 999 isn't given as a value, since it is only rough, and the k-mesh's noise can make it far too low.", "The mean plasma frequency is 0.66 eV for the spin of the positive moments and 0.70 eV for the spin of the negative moments, which add in squares. In these sums the two spins have 0.09 and 0.09 states per eV and atom, with root-mean-square velocities of 2.68 and 2.89 × 10⁵ m/s. With one relaxation time, the current's spin polarisation is 5%, in favour of the spin of the negative moments.", "In this method it has few carriers, whose number rests on a slight overlap of the bands, so these figures are only rough.", "The remaining notes are on the crystal's structure and ground state.", "Each spin is spread over several atoms or lies between them. The spin density's absolute value adds up to 0.72 μB per formula unit, and the moments within atomic spheres, without their signs, to 0.04. The state that counts as parallel spins has a net moment of 0.87 μB per formula unit. DFT often gives a metal weak moments that the real one lacks, so this one's may not be real.", "Another opposed order of its spins, which wasn't relaxed, may lie as low, and would have somewhat different moments and bands."]}, "run_times": {"this_property": ["r²SCAN+rVV10 single point with band energies (10 atoms, 252 k-points, bands at 59 k-points, spin-polarised): 3.1 min on 4 vCPUs (Intel Xeon).", "r²SCAN+rVV10 single point with band energies, 6 runs (10 atoms, 252 k-points, spin-polarised): from 54 s (bands at 320 k-points) to 98 s (bands at 1,098 k-points) on 16 vCPUs (Intel Xeon), summing to 7.8 min.", "BoltzTraP2, band interpolation and Boltzmann transport, 4 runs (10 atoms): from 2 s (7 bands, 59 irreducible k-points) to 8 s (8 bands, 1,098 irreducible k-points) on 4 vCPUs (AMD EPYC), summing to 16 s.", "Together these used 2.3 vCPU-hours."]}}